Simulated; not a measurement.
{"formula": "K2Nd2US6", "space_group": "C2/m", "property": "relaxed structure and formation energy", "method": {"name": "r²SCAN+rVV10", "program": "our DFT code", "known_error": "On compounds of Pa to Cm in our tests, with or without rVV10, it missed over 50 measured formation enthalpies by 0.07 to 0.08 eV per atom and 147 volumes by 2.2% on average. Its competing phases and elements may have used any of our builds. Put on one zero, their energies agreed within 0.13 meV per atom in nine of ten, but about one magnetic run in fifty ended in another state."}, "notes": ["A learned potential took the relaxation's first steps, and DFT finished it. No distortion of lower symmetry was looked for, except any that an order of spins or orbitals brings, so the crystal may be unstable against one.", "The values with spin–orbit coupling rest on a further run, with no atom moved and the spins started along c. All the others leave it out. With Pa to Cm we haven't tested the coupling's effect on the formation energy against measurement, and it can differ much between functionals and between programs.", "The hull is built from a list of measured and predicted phases of these elements, in the same method. Most of those were relaxed by a learned potential and then loosely by DFT, which in a few left the potential's cell as it was.", "A label such as S1 counts that element's sites, in the structure's order.", "The formation energy is relative to bcc K, double hcp Nd, α-U and orthorhombic S₈.", "Our list of phases has no other structure of this formula, so none was compared.", "Nd is calculated as trivalent, with its 4f electrons held in the core, so their moment and levels are left out. Its PAW file is pslibrary's, regenerated with an added f projector that was set by agreement with VASP.", "Holding 4f in the core leaves false steps in formation energy from one lanthanide to the next. The energy above the hull mostly cancels these steps. A frozen 4f shell overstates the lanthanides' contraction. In our r²SCAN tests against measured cells, insulators' volumes were typically 2% too large with Pr or Nd and 1 to 2% too small with Dy to Tm, against 0.5% too large with Y, La or Lu.", "A partly filled 5f shell has several states in r²SCAN, and a calculation can end in one that is up to 0.1 eV per atom above the lowest, with another gap and another ranking of the magnetic orders.", "The moments on uranium are the spins alone, without the orbital moment, which opposes the spin and is usually as large or larger. The real moments on uranium, and their order, may be quite different, or they may vanish.", "Uranium has no stable isotope, so this crystal is radioactive.", "Its gap is called direct or indirect in the zone of the magnetic cell, which is twice as large as the crystal's primitive cell and folds its bands. r²SCAN puts the filled 5f levels of uranium too high and the empty ones too low, so the real gap may be much wider than r²SCAN's.", "In our tests on compounds of Th, Pa and U, spin–orbit coupling's change in the formation energy was up to 0.08 eV per atom more positive in VASP than in our DFT code.", "With spin–orbit coupling a gap in r²SCAN+rVV10 is usually too narrow, so it needn't be nearer the real one than the gap without.", "Its values with spin–orbit coupling are our DFT code's without it, plus the changes that VASP finds in r²SCAN, since our DFT code can't add it with our PAW files that hold 4f electrons in the core.", "r²SCAN+rVV10 can choose the wrong magnetic order, or give one to a crystal that really has none."], "caution": "Some of these results are doubtful; see the notes after them.", "values": {"formation_energy_eV_per_atom": -2.027, "energy_above_hull_meV_per_atom": 42, "band_gap_eV": 0.83, "gap_is_direct": false, "least_direct_gap_eV": 0.85, "density_g_per_cm3": 4.09, "volume_Å3_per_atom": 29.44, "magnetic_order_without_4f_moments": "antiferromagnetic", "kind_of_order_is_decided_in_this_method": true, "net_moment_without_4f_moments_μB_per_formula_unit": 0.0, "formation_energy_with_spin_orbit_eV_per_atom": -2.01, "band_gap_with_spin_orbit_eV": 0.71, "dimensions_of_bonding": 3, "is_polar": false, "nearest_neighbours_Å": {"U–S": 2.71, "Nd–S": 2.83, "K–S": 3.21}, "neighbours": {"K": "6 S (4 at 3.21 and 2 at 3.25 Å) [KS₆ octahedron, angles 76 to 102°]", "Nd": "6 S (2 at 2.83 and 4 at 2.85 Å) [NdS₆ octahedron, angles 82 to 96°]", "U": "6 S (2 at 2.71 and 4 at 2.74 Å) [US₆ octahedron, angles 86 to 94°]", "S1": "1 U at 2.71 Å, 2 Nd at 2.85 Å and 2 K at 3.21 Å", "S2": "1 U at 2.74 Å, 2 Nd at 2.83 and 2.85 Å and 2 K at 3.21 and 3.25 Å"}, "lowest_mixture_of_other_formulas": [{"formula": "KNdS2", "space_group": "R-3m", "share_of_atoms": 0.364, "formation_energy_eV_per_atom": -2.15, "structure_is_from": "the Materials Project"}, {"formula": "Nd2US5", "space_group": "Pnma", "share_of_atoms": 0.364, "formation_energy_eV_per_atom": -2.227, "structure_is_from": "the Materials Project"}, {"formula": "K2US3", "space_group": "C2/m", "share_of_atoms": 0.273, "formation_energy_eV_per_atom": -1.746, "structure_is_by_analogy": true}], "energy_above_that_mixture_meV_per_atom": 42}, "structure": {"cell": {"a": 7.15, "b": 12.337, "c": 7.728, "beta": 108.18}, "sites": [["K", "4g", 0, 0.1698, 0], ["Nd", "4h", 0, 0.334, 0.5], ["U", "2c", 0, 0, 0.5], ["S", "4i", 0.2485, 0, 0.2981], ["S", "8j", 0.2276, 0.1623, 0.7026]], "relaxed_in": "r²SCAN+rVV10", "before_relaxation": {"source": "a calculated one from the Alexandria database", "space_group": "C2/m", "cell": {"a": 7.173, "b": 12.349, "c": 7.885, "beta": 107.74}, "sites": [["K", "4g", 0, 0.1693, 0], ["Nd", "4h", 0, 0.3339, 0.5], ["U", "2c", 0, 0, 0.5], ["S", "4i", 0.2484, 0, 0.3025], ["S", "8j", 0.2248, 0.1613, 0.698]]}}, "notes_on_the_results": {"notes": ["Through its 6 S, Nd shares edges with 3 Nd and 3 U. Through its 6 S, U shares edges with 6 Nd. That count leaves out K.", "In its magnetic order, a distortion strains the crystal by up to 0.2%, which is averaged out in the structure that is given.", "In VASP's r²SCAN, the gap with spin–orbit coupling is 0.71 eV, against 0.83 eV without it. Its band edges weren't searched for again with spin–orbit coupling, so its gap with that may be too wide."]}, "run_times": {"relaxation_and_ground_state": ["The learned potential PET-OMat, first guess at the structure, which DFT may not use (11 atoms): 9 s on 4 vCPUs (AMD EPYC).", "Our DFT code, r²SCAN+rVV10 single point, 6 runs (11 atoms): from 11 s (36 k-points, light settings) to 30 s (42 k-points, spin-polarised, light settings) on 4 vCPUs (Intel Xeon), summing to 2.1 min.", "Our DFT code, r²SCAN+rVV10 single point, 8 runs (spin-polarised): from 14 s (22 atoms, 18 k-points, light settings) to 58 s (22 atoms, 72 k-points) on 16 vCPUs (Intel Xeon), summing to 3.6 min.", "Our DFT code, r²SCAN+rVV10 relaxation (11 atoms, 63 k-points, spin-polarised, 6 steps): 2.2 min on 16 vCPUs (Intel Xeon).", "Our DFT code, r²SCAN+rVV10 relaxation (22 atoms, 32 k-points, spin-polarised, 5 steps): 11 min on 32 vCPUs (Intel Xeon).", "Our DFT code, r²SCAN+rVV10 relaxation, with its SCF unconverged (22 atoms, 32 k-points, spin-polarised): 2.5 min on 16 vCPUs (AMD EPYC).", "Our DFT code, r²SCAN+rVV10 single point with band energies, 3 runs (22 atoms, 72 k-points, spin-polarised): from 1.7 min (bands at 59 k-points) to 2.6 min (bands at 155 k-points) on 16 vCPUs (Intel Xeon), summing to 6.4 min."]}}